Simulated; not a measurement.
{"formula": "Mn5Al8", "space_group": "R3m", "property": "orbital make-up of the electronic states", "method": {"name": "r²SCAN, with Löwdin's projections of the states", "program": "our DFT code", "known_error": "In our tests on 61 crystals, our DFT code and VASP agreed within 0.05 eV on a centre and 1 point on a share nine times in ten, but another choice of orbitals often changes a share by 10 to 60% of itself, and typically moves a centre by 0.1 eV, or by 0.3 for an early metal's d and 0.7 for a metal's p."}, "notes": ["Our DFT code projects the states on free atoms' orbitals, made orthogonal by Löwdin's method, and our own script averages over energy, so counts and shares are approximate.", "A shell's centre is the mean energy of the middle 80% of its filled states, over all its element's atoms, and its marks are the means around their 10% and 90% points. Its count includes its share of the bonds, so a formally empty shell has one too.", "Energies are from the Fermi level, and states are counted down to −12 eV, or −17 for Al 3p. A shell may have gaps between its marks, so its centre is a mean and needn't be a level. Weight in a distant band can pull a mark far out, and the centre too.", "Densities of states are of both spins, and are converged to about 5%, except beside narrow peaks and in dips. Those at the Fermi level are averaged over about 0.1 eV, so beside a steep edge they take in its tail.", "The rest of the states lies in shells that aren't named, such as most elements' outer s, or in no orbital, as between the atoms. Most metals' empty p shells aren't projected on, so their neighbours' counts and shares take in part of that weight.", "The remaining notes are on the crystal's structure and ground state.", "A real form can lie above another if it is made at high pressure or temperature. DFT can also misrank two forms, as r²SCAN puts rutile above anatase, and hcp Co above bcc.", "r²SCAN can give a metal moments that are too large, or that the real one lacks, and can choose the wrong order.", "r²SCAN's large moments on Mn made several metals' volumes over 5% too large in our tests."], "caution": "The crystal's structure or ground state is in some doubt; see the notes after the results.", "values": {"filled_shells": {"Mn 3d": {"electrons_per_atom": 5.8, "centre_eV": -2.56, "lower_mark_eV": -4.3, "upper_mark_eV": -0.7}, "Al 3p": {"electrons_per_atom": 2.3, "centre_eV": -4.09, "lower_mark_eV": -8.3, "upper_mark_eV": -0.9}}, "states_at_the_fermi_level_per_eV_per_atom": 0.41, "mean_states_per_eV_per_atom_in_ranges_from_the_fermi_level": {"−1.5 to 0 eV": 0.56, "−0.3 to 0 eV": 0.48, "0 to 0.3 eV": 0.4, "0 to 1.5 eV": 0.54}, "shares_at_the_fermi_level_percent": {"Mn 3d": 58, "Al 3p": 27, "the rest": 14}, "states_at_the_fermi_level_per_eV_per_atom_of_its_element": {"Mn 3d": 0.62, "Al 3p": 0.18}}, "structure": {"cell": {"a": 12.851, "c": 7.891}, "sites": [["Mn", "3a", 0, 0, 0], ["Mn", "9b", 0.0784, 0.9216, 0.77], ["Mn", "9b", 0.1162, 0.8838, 0.1019], ["Mn", "9b", 0.2153, 0.7847, 0.6256], ["Al", "3a", 0, 0, 0.536], ["Al", "9b", 0.1175, 0.8825, 0.4488], ["Al", "9b", 0.2152, 0.7848, 0.2704], ["Al", "9b", 0.2613, 0.7387, 0.9252], ["Al", "18c", 0.0009, 0.3766, 0.5301]], "relaxed_in": "r²SCAN", "starting_structure": "a calculated one from the Materials Project"}, "ground_state": {"method": "r²SCAN", "program": "our DFT code", "energy_above_hull_meV_per_atom": 107, "magnetic_order": "ferrimagnetic"}, "notes_on_the_results": {"notes": ["Within 1.5 eV of the Fermi level the density of states, per eV and atom and averaged over about 0.1 eV, is highest (0.69) at the upper end of that range. Within 1.5 eV of the Fermi level it is lowest (0.36) at +0.10 eV.", "The remaining notes are on the crystal's structure and ground state.", "Another structure of this formula, one built by analogy with a form of Fe₅Al₈, in space group I-43m, lies 95 meV per atom below the crystal.", "A non-collinear magnetic order, of which none was calculated, is likely to be lower.", "In its magnetic order, a distortion strains the crystal by up to 0.8% and shifts atoms by up to 0.05 Å, which is averaged out in the structure that is given."]}, "run_times": {"this_property": ["Our DFT code, r²SCAN single point with density of states (26 atoms, 6×6×6 k-mesh, 10×10×10 k-mesh for the density of states, spin-polarised): 8.6 min on 16 vCPUs (AMD EPYC)."]}}